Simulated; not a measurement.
{"material": "amorphous Zr₉₄Al₆ oxide", "nominal_atomic_percent": {"Al": 2.02, "O": 66.33, "Zr": 31.65}, "how_its_cells_were_made": "The learned potential PET-MAD-S 1.6 cooled 6 melts of about 101 atoms (starting temperature 3600 to 3900 K) at 79 to 250 K/ps, with its pressure corrected to DFT's, to 45% of their starting temperature, and then to 300 K in a few ps. VASP, in r²SCAN+rVV10 without spin, then relaxed each glass's atoms and volume at 0 K. Springs kept the hot anions from pairing. So fast a quench leaves more disorder than a real glass has, and the composition may really crystallise or unmix.", "cell": "Number 2 of 6. One cell's values scatter about the glass's.", "atoms_in_the_cell": {"Al": 2, "O": 67, "Zr": 32}, "structure": {"method": "A learned potential's quench, last relaxed in r²SCAN+rVV10 by our DFT code.", "cubic_cell_side_angstrom": 10.755, "positions_angstrom": {"Al": [[10.44, 9.5, 7.99], [10.44, 0.07, 10.75]], "O": [[5.96, 0.9, 9.05], [9.95, 0.07, 8.98], [3.41, 9.86, 4.83], [8.26, 7.55, 0.72], [4.28, 4.48, 5.45], [3.54, 8.11, 9.35], [10.34, 2.62, 4.18], [8.66, 3.03, 9.11], [10.65, 9.05, 0.44], [5.6, 5.14, 0.96], [8.38, 2.69, 2.18], [9.25, 6.84, 3.87], [1.26, 7.01, 10.05], [7.84, 4.44, 4.11], [2.91, 7.75, 1.53], [0.5, 3.07, 7.92], [9.64, 8.11, 8.65], [9.04, 6.32, 6.42], [10.65, 0.65, 1.82], [4.94, 9.11, 2.97], [0.63, 5.9, 7.29], [9.33, 3.64, 6.21], [2.17, 10.09, 2.0], [8.36, 6.01, 9.0], [4.4, 10.04, 7.51], [7.99, 4.76, 0.78], [0.66, 8.43, 3.83], [6.11, 2.4, 3.9], [10.52, 4.2, 1.85], [7.34, 8.32, 5.61], [4.14, 3.05, 8.41], [8.46, 0.82, 4.45], [1.41, 9.18, 8.22], [0.89, 0.42, 5.99], [9.87, 9.11, 6.34], [3.96, 10.21, 10.64], [6.38, 6.82, 3.08], [2.13, 2.93, 2.76], [3.99, 1.49, 5.37], [7.56, 9.73, 7.92], [6.51, 9.96, 0.09], [2.7, 1.1, 7.75], [3.5, 5.93, 7.35], [0.73, 2.76, 0.14], [6.25, 0.39, 5.76], [6.25, 2.94, 6.79], [4.78, 4.42, 3.03], [2.02, 3.5, 5.41], [1.92, 7.77, 6.13], [8.54, 1.26, 6.94], [6.3, 7.61, 8.93], [8.85, 1.08, 0.17], [5.6, 5.02, 9.25], [0.06, 6.58, 1.42], [3.16, 5.12, 1.1], [10.37, 4.96, 9.98], [2.4, 4.35, 9.65], [8.52, 9.4, 2.67], [3.4, 2.1, 0.12], [5.9, 2.7, 0.67], [0.66, 5.59, 4.58], [6.53, 6.0, 6.57], [3.3, 6.69, 3.93], [4.05, 1.2, 2.54], [6.56, 0.24, 2.35], [1.43, 0.36, 10.39], [5.51, 7.57, 0.68]], "Zr": [[8.07, 10.21, 5.95], [4.34, 3.97, 10.49], [5.23, 0.82, 0.75], [7.62, 2.54, 5.38], [5.25, 9.32, 9.24], [1.25, 4.95, 0.56], [1.94, 1.37, 1.57], [10.67, 7.26, 5.57], [2.57, 5.57, 5.52], [2.14, 7.11, 8.24], [7.82, 7.6, 7.63], [9.96, 4.46, 3.68], [5.12, 0.22, 4.03], [3.72, 3.0, 4.01], [9.32, 3.27, 0.33], [9.88, 7.01, 10.3], [6.66, 8.83, 1.82], [0.47, 2.36, 5.97], [6.63, 3.86, 2.29], [2.0, 2.36, 9.19], [9.73, 4.65, 7.9], [4.8, 1.39, 7.34], [2.68, 8.68, 3.39], [8.06, 1.03, 8.9], [4.42, 6.39, 2.15], [6.8, 6.21, 10.49], [5.18, 4.69, 7.28], [8.75, 0.75, 2.48], [2.24, 9.04, 0.06], [7.38, 6.46, 4.74], [2.46, 10.13, 6.62], [10.08, 8.13, 2.38]]}}, "density": {"method": "The volume that VASP's r²SCAN+rVV10 gave after the learned potential's quench.", "known_error": "It was 4% from the measured density (root mean square) in 45 oxide glasses and dense films.", "g_per_cm3": 5.4}, "thermal_conductivity": {"method": "Calculated by the harmonic theory of Allen and Feldman, in r²SCAN+rVV10 without spin, by our plane-wave PAW DFT code. That relaxed the cell's atoms again at its volume, to 0.003 eV/Å, and found its force constants by perturbation theory, at 500 eV and Γ. They were interpolated to 4×4×4 wavevectors, with the long-ranged forces of the Born charges. A mode's diffusivity sums its couplings to the others by the heat flux, and we gave that sum's delta function a Gaussian's standard deviation of 1.1 meV, which is four spacings of the lower half of the modes. The modes have Bose–Einstein statistics, and the structure is frozen at every temperature. Anharmonicity, the long free paths of sound waves, any electrons' heat and a film's interfaces are left out.", "known_error": "It usually reads low, and it failed its check on films. For about 55 bulk oxide glasses at room temperature, it gave a median 0.8 of the measured value, and 0.65 to 1.1 for eight in ten. About a quarter of those were measured as diffusivities, which we multiplied by our own heat capacities. For 19 oxide and nitride films the median was 0.8 too, but that range was 0.5 to 1.6, and it predicted the changes between one laboratory's films no better than assuming none. In–Zn and In–Ga–Zn oxides read 0.45 to 0.75, and no oxide of Hf or Zr could be checked. Other temperatures are nearly unchecked, and the cold values can be much lower still, as Si₃N₄'s was at 100 K.", "at_300_k_w_per_m_k": 1.04, "along_x_y_and_z_at_300_k_w_per_m_k": [1.04, 1.05, 1.03], "by_temperature_w_per_m_k": {"100 K": 0.482, "150 K": 0.699, "200 K": 0.854, "250 K": 0.962, "300 K": 1.04, "400 K": 1.13, "500 K": 1.18, "600 K": 1.21}}, "dielectric_response": {"method": "Perturbation theory in r²SCAN+rVV10 by our DFT code, on a shifted 2×2×2 mesh, with the ions' part from the harmonic modes at Γ. One soft mode can dominate that part in a cell.", "known_error": "These weren't themselves checked against measurements. In 356 oxide cells both constants were a median 2% above those of a method in VASP, whose static constant erred by about 25% against measured oxides. That one was 1.6 to 1.8 times too high for five of nine films with much La or Zr, and only 0.4 to 0.6 of the four highest measured constants, those of Nb₂O₅, SrTa₂O₆, LaLuO₃ and a bismuth borate.", "electronic_dielectric_constant": 4.67, "static_dielectric_constant": 23.8, "mean_born_charges_e": {"Al": 2.96, "O": -2.56, "Zr": 5.19}}, "notes_on_the_results": {"remarks": ["1 of the 6 melts showed Bragg peaks at first, and ended amorphous only when cooled again, faster."]}, "run_times": ["r²SCAN+rVV10 relaxation, perturbation theory with a field and Allen–Feldman sums in our DFT code (101 atoms): 541 s on 16 vCPUs (AMD EPYC)."]}